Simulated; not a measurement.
{"formula": "KFe3(HPO4)2(H2PO4)F2", "space_group": "C2/c", "property": "refractive index and optical absorption", "method": {"name": "r²SCAN+U by independent particles, moved to HSE06's gap, without excitons, local fields, phonons or spin–orbit coupling", "program": "dft", "known_error": "We have no test on magnets, and in our tests on 54 other crystals with direct gaps over 1.2 eV, it missed the refractive index measured below the gap by 3% on average."}, "notes": ["In a magnet one shift for all transitions is crude, and those within an ion's own shell, which colour many such crystals, are missing.", "The onsets share the error of HSE06's gap. In our tests on 44 magnetic insulators of 3d metals, HSE06 missed the measured gap, mostly an edge of absorption, by 0.7 eV on average, and was usually too wide.", "The remaining notes are on the crystal's structure and ground state.", "In our tests on oxides, the gap in r²SCAN with a U missed measured ones by 0.5 eV on average, and was about as often too wide as too narrow.", "r²SCAN+U can choose the wrong magnetic order, or give one to a crystal that really has none."], "caution": "Some of these results are doubtful; see the notes after them.", "structure": {"cell": {"a": 20.056, "b": 7.626, "c": 7.55, "beta": 103.58}, "sites": [["K", "4e", 0, 0.1375, 0.25], ["Fe", "4c", 0.25, 0.25, 0], ["Fe", "8f", 0.1577, 0.4748, 0.3071], ["H", "8f", 0.0784, 0.268, 0.97], ["H", "8f", 0.1365, 0.0782, 0.2284], ["P", "4e", 0, 0.6296, 0.25], ["P", "8f", 0.1757, 0.1326, 0.5808], ["O", "8f", 0.0306, 0.2381, 0.9104], ["O", "8f", 0.0577, 0.4771, 0.7091], ["O", "8f", 0.1199, 0.0031, 0.6238], ["O", "8f", 0.141, 0.2182, 0.4004], ["O", "8f", 0.1952, 0.2647, 0.7363], ["O", "8f", 0.2385, 0.025, 0.5639], ["F", "8f", 0.1576, 0.3607, 0.0513]], "relaxed_in": "r²SCAN+U (U = 2.5 eV on Fe)", "starting_structure": "a measured one from the Crystallography Open Database"}, "values": {"refractive_index_at_long_wavelengths": 1.61, "electronic_permittivity": 2.59, "refractive_index_at_589_nm": 1.62, "refractive_index_at_589_nm_by_polarisation": {"at 28° from c": 1.6, "along b": 1.62, "at 42° from a": 1.64}, "birefringence_at_long_wavelengths": 0.036, "birefringence_at_589_nm": 0.038, "abbe_number": 61, "onset_of_direct_absorption_at_1_per_μm_eV": 3.94, "onset_above_band_gap_eV": 0.1, "onset_of_direct_absorption_at_10_per_μm_eV": 6.74, "direct_absorption_at_589_nm_per_μm": 0, "efficiency_of_an_ideal_solar_cell_0.5_μm_thick_by_direct_absorption_percent": 0.0}, "ground_state": {"method": "r²SCAN+U", "program": "dft", "energy_above_hull_meV_per_atom": 0, "magnetic_order": "antiferromagnetic"}, "notes_on_the_results": {"notes": ["Every transition is moved up by 0.66 eV, which makes the least direct gap 3.84 eV, as in HSE06. That is also its band gap.", "The transition across r²SCAN+U's least direct gap, at Γ, is forbidden or nearly so: its Kane energy 2|p|²/m is under 0.01 eV. No transition at that point up to 3.0 eV higher has a mean Kane energy of 1 eV.", "Some polarisation reaches 1 per μm at 3.93 eV, but from 4.62 to 5.67 eV none does, and only at 5.99 eV do they all. The first polarisation lies along b and the last at 35° from a, 90° apart. In between, the strongest absorption falls back to 0.00 per μm, at 4.10 eV.", "A weaker band lies below the main absorption, and the onset at 1 per μm may be either's."]}, "run_times": {"this_property": ["HSE06 single point with band energies (50 atoms, 15 k-points, bands at 5 k-points, spin-polarised): 94 s on 32 vCPUs (AMD EPYC).", "r²SCAN+U single point with independent-particle optics (50 atoms, 75 k-points, 322 bands, k·p interpolation between the k-points, spin-polarised): 3.9 min on 16 vCPUs (AMD EPYC).", "r²SCAN+U single point with independent-particle optics (50 atoms, 75 k-points, 1 k-point for the optics, 103 empty bands, spin-polarised): 5.4 min on 16 vCPUs (AMD EPYC).", "Together these used 3.3 vCPU-hours."]}}